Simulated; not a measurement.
{"material": "bilayer Mn₃Te₄", "family": "van der Waals bilayers", "design": {"layer": "Mn3Te4"}, "joint": "bilayer Mn₃Te₄", "method": "Two layers in vacuum, at 0 K, with their atoms and lattice relaxed in r²SCAN+rVV10 (PAW, 500 eV, and 700 eV for the lattice). They are also pressed up to 1.2 Å closer and relaxed again, and the lower minimum is kept. Stiffnesses are those between the layers' centres of mass, with each plane of atoms free to move as a whole, and that for shear is the mean of two directions. The parted layers keep the joint's lattice. Where a crystal has two unlike gaps that alternate, only one is calculated. Band gaps are found on a k-mesh, where any spin–orbit shift is r²SCAN's, and any shift to HSE06 is interpolated from a mesh that may be coarser. Energies and forces have no spin–orbit coupling or dipole correction. No other stacking, magnetic order or charge-density wave is sought.", "check_against_measurements": {"summary": "Against the shear modes of few-layer graphene, hBN and 18 stacks of chalcogenides, measured by Raman scattering or pump and probe, the mean shear stiffness was 38% off in a change between two of them, and it met the check's bar only without Bi₂Te₃ (Zhao et al., 2014), which had been set aside beforehand. It was too low in every case, and by 26 to 62% in the tellurides, among them MnBi₂Te₄ (Bartram et al., 2022), the only magnet or ternary, and one crystal's softer direction was threefold off (Froehlicher et al., 2017). Against breathing modes the normal stiffness was too low in 17 of 20 crystals, and most of its error is from Bi₂Te₃ and MnBi₂Te₄, whose measurements others contradict. The gap was 0.15 Å wider on average than 26 bulk crystals' (Crystallography Open Database), or 0.08 Å without the four whose outermost atoms are pnictogens. The work of separation missed its bar, and at 0.19 J/m² off in a change did no better than predicting none.", "properties": {"shear stiffness": {"bar": "met", "least_change_taken_as_resolved": "40%"}, "normal stiffness": {"bar": "missed, with an error in a change of 76% on all 20 crystals, against a bar of 28%, and 104% for predicting no change", "least_change_taken_as_resolved": "80%"}, "gap between the layers": {"bar": "missed, with an error in a change of 0.33 Å, against a bar of 0.15, and 0.64 for predicting no change", "least_change_taken_as_resolved": "0.35 Å"}}, "failed": {"work of separation": "an error in a change of 0.19 J/m², against a bar of 0.10 and 0.19 for predicting no change"}}, "start": "The layers began as they lie in a library's structure of the crystal, which a learned potential had relaxed. The library doesn't list that structure as measured. Their gap began at 3.18 Å. Once relaxed, they were pressed 1.2 Å closer and relaxed again, which led to the same energy, within 0.002 J/m².", "spins": "The spins began parallel. The cell's moment is 26.00 μB.", "k_mesh": [15, 15], "values": {"normal_stiffness_GPa_per_nm": 60.4, "breathing_mode_per_cm": 20.2, "breathing_mode_share_of_rigid_motion": 0.94, "shear_stiffness_GPa_per_nm": 13.6, "shear_modes_per_cm": [9.4, 9.4], "gap_between_outermost_nuclei_angstrom": 2.765, "nearest_atoms": "Te–Te", "nearest_distance_angstrom": 3.62, "work_of_separation_J_per_m2": 0.531, "rigid_pull_angstrom_and_J_per_m2": [[-0.358, 0.0878], [-0.178, 0.018], [0.002, 0.0], [0.182, 0.014], [0.362, 0.0482], [0.542, 0.0923], [0.722, 0.1389], [0.902, 0.184], [1.082, 0.2264]], "one_layer_as_it_lies_in_the_joint": {"method": "r²SCAN+rVV10 without spin–orbit coupling", "band_gap_eV": 0}, "bilayer": {"method": "r²SCAN+rVV10 without spin–orbit coupling", "band_gap_eV": 0}}, "structure_before_relaxing": {"lattice_angstrom": [[4.0168, 0.0, 0.0], [-2.0084, 3.4786, 0.0], [0.0, 0.0, 37.8]], "symbols": ["Mn", "Mn", "Te", "Te", "Mn", "Te", "Te", "Mn", "Mn", "Te", "Te", "Mn", "Te", "Te"], "positions_angstrom": [[0.0, 0.0, 12.671], [0.0, 0.0, 15.896], [2.008, 1.16, 14.239], [0.0, 2.319, 11.104], [0.0, 0.0, 9.447], [0.0, 2.319, 17.311], [2.008, 1.16, 8.031], [0.0, 0.0, 25.129], [0.0, 0.0, 28.353], [2.008, 1.16, 26.696], [0.0, 2.319, 23.561], [0.0, 0.0, 21.904], [0.0, 2.319, 29.769], [2.008, 1.16, 20.489]], "layer": [0, 0, 0, 0, 0, 0, 0, 1, 1, 1, 1, 1, 1, 1]}, "structure": {"lattice_angstrom": [[4.04, 0.0, 0.0], [-2.02, 3.4987, 0.0], [0.0, 0.0, 37.8]], "symbols": ["Mn", "Mn", "Te", "Te", "Mn", "Te", "Te", "Mn", "Mn", "Te", "Te", "Mn", "Te", "Te"], "positions_angstrom": [[0.0, 0.0, 12.637], [0.0, 0.0, 16.076], [2.02, 1.166, 14.331], [0.0, 2.332, 11.01], [0.0, 0.0, 9.16], [0.0, 2.332, 17.517], [2.02, 1.166, 7.744], [0.0, 0.0, 25.161], [0.0, 0.0, 28.638], [2.02, 1.166, 26.788], [0.0, 2.332, 23.467], [0.0, 0.0, 21.722], [0.0, 2.332, 30.054], [2.02, 1.166, 20.281]], "layer": [0, 0, 0, 0, 0, 0, 0, 1, 1, 1, 1, 1, 1, 1]}, "run_times": ["r²SCAN+rVV10 relaxation of the lattice in the DFT code, 2 runs (14 atoms): 352 to 433 s each on 16 vCPUs (AMD EPYC).", "r²SCAN+rVV10 relaxation, 3 runs (7 to 14 atoms): 76 to 106 s each on 16 vCPUs (AMD EPYC).", "r²SCAN+rVV10 single points, 90 runs (14 atoms): 17 to 287 s each on 16 vCPUs (AMD EPYC, Intel Xeon).", "r²SCAN+rVV10 band edges, 2 runs (7 to 14 atoms): 35 to 40 s each on 16 vCPUs (AMD EPYC, Intel Xeon)."]}